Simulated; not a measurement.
{"material": "amorphous Ga₀.₆Si₀.₄O₁.₂₄N₀.₃₁ on 4H-SiC", "family": "amorphous insulators on GaN and silicon carbide", "design": {"channel": "4H-SiC", "host": "Ga", "guest": "Si", "share": 0.4, "nitrogen": 0.2}, "what": "one periodic stack of amorphous Ga₀.₆Si₀.₄O₁.₂₄N₀.₃₁ and 4H-SiC(0001), with two interfaces", "formula": "Ga27C120H24N15O66Si138", "method": "Quenched from the melt with the learned potential PET-MAD, and partly relaxed in r²SCAN with the channel's inner planes held. The barriers use this stack's line-up, HSE06 edges for the channel, and dielectric-dependent PBE0 edges for the vibrating glass. The channel is two mirrored halves, whose backs are capped with hydrogen and face each other across a gap.", "check_against_measurements": {"summary": "Barriers for holes were compared with 18 photoemission values from three groups, mostly of simple oxides on GaN. A change of insulator within one group's values was 0.63 eV off, against 1.03 eV for predicting no change, but among the metal oxides alone it was hardly better than predicting no change. Barriers for electrons failed the same check (1.6 eV off, no better than no change), and oxynitrides, the interface's own dipole and the other properties are unchecked.", "properties": {"barrier for holes": {"bar": "missed, with an error in a change of 0.63 eV, where 0.5 was allowed and predicting no change gives 1.03", "least_change_taken_as_resolved": "0.65 eV"}}, "failed": {"barrier for electrons": "an error in a change of 1.63 eV, against a bar of 0.50 and 1.60 for predicting no change"}}, "known_limit": "Against 12 measured cases on GaN and SiC, ten of this method's conduction edges were within about 0.8 eV, as often high as low. MgO's was about 3 eV too low, and that of an oxide of Al and Ti 1.5 eV too high. So a change in the barrier for electrons between insulators was no better than predicting none.", "caveats": ["By our own rule, a cell is partly crystallised if its cations' strongest Bragg peak is over half a perfect crystal's. Glassy ones have 0.15 to 0.4 of it, and some lie between.", "The hybrid's gaps of these glasses can miss those of real films by about 2 eV either way. Silica's is 9.9 eV against a measured 8.9 (Afanas'ev and Stesmans, 2000), and MgO's barriers on GaN are 2.3 eV for holes and 0.1 for electrons, against a measured 1.2 and 2.8 (Supardan and colleagues, 2019)."], "quench_ps": 13.8, "partly_crystallised": false, "strongest_bragg_peak_of_the_cations": 0.236, "barriers_ev": {"electrons": 0.562, "holes": 1.447}, "r2scan_gap_at_one_k_point_ev": 2.26, "largest_force_left_ev_angstrom": 0.074, "structure_from_learned_potential": {"lattice_angstrom": [[9.228, 5.328, 0.0], [-9.228, 5.328, 0.0], [0.0, 0.0, 46.994]], "sites_fractional": [["Si", 0.9964, 0.5014, 0.5816], ["Si", 0.1677, 0.8314, 0.5852], ["Si", 0.9998, 0.9995, 0.5832], ["Si", 0.1602, 0.3367, 0.5827], ["Si", 0.328, 0.6653, 0.5815], ["Si", 0.3237, 0.1659, 0.5857], ["Si", 0.4929, 0.5007, 0.5811], ["Si", 0.6668, 0.8352, 0.583], ["Si", 0.5068, 0.9978, 0.5857], ["Si", 0.6649, 0.3312, 0.5844], ["Si", 0.8314, 0.6652, 0.5817], ["Si", 0.8389, 0.1686, 0.5827], ["C", 0.164, 0.6684, 0.569], ["C", 0.3356, 0.001, 0.5735], ["C", 0.1631, 0.1688, 0.5699], ["C", 0.3283, 0.4987, 0.5688], ["C", 0.4991, 0.8325, 0.5697], ["C", 0.4954, 0.3314, 0.5714], ["C", 0.6648, 0.667, 0.5699], ["C", 0.8338, 0.9995, 0.5696], ["C", 0.6681, 0.1661, 0.5712], ["C", 0.8283, 0.4982, 0.5689], ["C", 0.0013, 0.8325, 0.5705], ["C", 0.9977, 0.3359, 0.5685], ["Si", 0.166, 0.6675, 0.5293], ["Si", 0.3339, 0.0, 0.531], ["Si", 0.1662, 0.1673, 0.5298], ["Si", 0.3321, 0.4993, 0.5289], ["Si", 0.5, 0.8338, 0.5296], ["Si", 0.4988, 0.3324, 0.5302], ["Si", 0.6665, 0.6669, 0.5293], ["Si", 0.8335, 0.0, 0.5295], ["Si", 0.6668, 0.1665, 0.5302], ["Si", 0.8322, 0.4993, 0.5292], ["Si", 0.0007, 0.833, 0.5298], ["Si", 0.9995, 0.3336, 0.529], ["C", 0.1667, 0.5, 0.5163], ["C", 0.3333, 0.8333, 0.5163], ["C", 0.1667, 1.0, 0.5163], ["C", 0.3333, 0.3333, 0.5163], ["C", 0.5, 0.6667, 0.5163], ["C", 0.5, 0.1667, 0.5163], ["C", 0.6667, 0.5, 0.5163], ["C", 0.8333, 0.8333, 0.5163], ["C", 0.6667, 1.0, 0.5163], ["C", 0.8333, 0.3333, 0.5163], ["C", 0.0, 0.6667, 0.5163], ["C", 0.0, 0.1667, 0.5163], ["Si", 0.1667, 0.5, 0.476], ["Si", 0.3333, 0.8333, 0.476], ["Si", 0.1667, 1.0, 0.476], ["Si", 0.3333, 0.3333, 0.476], ["Si", 0.5, 0.6667, 0.476], ["Si", 0.5, 0.1667, 0.476], ["Si", 0.6667, 0.5, 0.476], ["Si", 0.8333, 0.8333, 0.476], ["Si", 0.6667, 1.0, 0.476], ["Si", 0.8333, 0.3333, 0.476], ["Si", 0.0, 0.6667, 0.476], ["Si", 0.0, 0.1667, 0.476], ["C", 0.1667, 0.6667, 0.4626], ["C", 0.3333, 0.0, 0.4626], ["C", 0.1667, 0.1667, 0.4626], ["C", 0.3333, 0.5, 0.4626], ["C", 0.5, 0.8333, 0.4626], ["C", 0.5, 0.3333, 0.4626], ["C", 0.6667, 0.6667, 0.4626], ["C", 0.8333, 0.0, 0.4626], ["C", 0.6667, 0.1667, 0.4626], ["C", 0.8333, 0.5, 0.4626], ["C", 0.0, 0.8333, 0.4626], ["C", 0.0, 0.3333, 0.4626], ["Si", 0.1667, 0.6667, 0.4224], ["Si", 0.3333, 0.0, 0.4224], ["Si", 0.1667, 0.1667, 0.4224], ["Si", 0.3333, 0.5, 0.4224], ["Si", 0.5, 0.8333, 0.4224], ["Si", 0.5, 0.3333, 0.4224], ["Si", 0.6667, 0.6667, 0.4224], ["Si", 0.8333, 0.0, 0.4224], ["Si", 0.6667, 0.1667, 0.4224], ["Si", 0.8333, 0.5, 0.4224], ["Si", 0.0, 0.8333, 0.4224], ["Si", 0.0, 0.3333, 0.4224], ["C", 1.0, 0.5, 0.4091], ["C", 0.1667, 0.8333, 0.4091], ["C", 0.0, 0.0, 0.4091], ["C", 0.1667, 0.3333, 0.4091], ["C", 0.3333, 0.6667, 0.4091], ["C", 0.3333, 0.1667, 0.4091], ["C", 0.5, 0.5, 0.4091], ["C", 0.6667, 0.8333, 0.4091], ["C", 0.5, 1.0, 0.4091], ["C", 0.6667, 0.3333, 0.4091], ["C", 0.8333, 0.6667, 0.4091], ["C", 0.8333, 0.1667, 0.4091], ["Si", 1.0, 0.5, 0.3688], ["Si", 0.1667, 0.8333, 0.3688], ["Si", 0.0, 0.0, 0.3688], ["Si", 0.1667, 0.3333, 0.3688], ["Si", 0.3333, 0.6667, 0.3688], ["Si", 0.3333, 0.1667, 0.3688], ["Si", 0.5, 0.5, 0.3688], ["Si", 0.6667, 0.8333, 0.3688], ["Si", 0.5, 1.0, 0.3688], ["Si", 0.6667, 0.3333, 0.3688], ["Si", 0.8333, 0.6667, 0.3688], ["Si", 0.8333, 0.1667, 0.3688], ["C", 0.1667, 0.6667, 0.3554], ["C", 0.3333, 0.0, 0.3554], ["C", 0.1667, 0.1667, 0.3554], ["C", 0.3333, 0.5, 0.3554], ["C", 0.5, 0.8333, 0.3554], ["C", 0.5, 0.3333, 0.3554], ["C", 0.6667, 0.6667, 0.3554], ["C", 0.8333, 0.0, 0.3554], ["C", 0.6667, 0.1667, 0.3554], ["C", 0.8333, 0.5, 0.3554], ["C", 0.0, 0.8333, 0.3554], ["C", 0.0, 0.3333, 0.3554], ["H", 0.1667, 0.6667, 0.3326], ["H", 0.3333, 0.0, 0.3326], ["H", 0.1667, 0.1667, 0.3326], ["H", 0.3333, 0.5, 0.3326], ["H", 0.5, 0.8333, 0.3326], ["H", 0.5, 0.3333, 0.3326], ["H", 0.6667, 0.6667, 0.3326], ["H", 0.8333, 0.0, 0.3326], ["H", 0.6667, 0.1667, 0.3326], ["H", 0.8333, 0.5, 0.3326], ["H", 0.0, 0.8333, 0.3326], ["H", 0.0, 0.3333, 0.3326], ["Si", 0.0034, 0.5042, 0.0008], ["Si", 0.1648, 0.8357, 0.9996], ["Si", 0.0012, 0.0014, 0.0012], ["Si", 0.1655, 0.333, 0.0004], ["Si", 0.332, 0.672, 0.9977], ["Si", 0.3351, 0.167, 0.0005], ["Si", 0.499, 0.5006, 0.0012], ["Si", 0.6694, 0.8398, 0.9971], ["Si", 0.4985, 0.0047, 0.9987], ["Si", 0.6672, 0.3345, 0.0003], ["Si", 0.8332, 0.6686, 0.001], ["Si", 0.834, 0.1708, 0.0026], ["C", 0.1683, 0.6706, 0.0131], ["C", 0.332, 0.0002, 0.0134], ["C", 0.1678, 0.1682, 0.0137], ["C", 0.3322, 0.5036, 0.0122], ["C", 0.5006, 0.8362, 0.011], ["C", 0.5012, 0.335, 0.014], ["C", 0.6661, 0.6703, 0.0124], ["C", 0.8339, 0.0019, 0.0133], ["C", 0.6652, 0.168, 0.0138], ["C", 0.8346, 0.502, 0.0133], ["C", 0.9986, 0.8342, 0.0139], ["C", 0.0026, 0.3373, 0.0144], ["Si", 0.1674, 0.6676, 0.0534], ["Si", 0.3331, 0.9999, 0.0535], ["Si", 0.1669, 0.167, 0.0538], ["Si", 0.3329, 0.5009, 0.0532], ["Si", 0.5, 0.8336, 0.0525], ["Si", 0.5003, 0.3334, 0.0539], ["Si", 0.6665, 0.6678, 0.0533], ["Si", 0.8329, 0.9996, 0.0536], ["Si", 0.6657, 0.1667, 0.0538], ["Si", 0.8335, 0.5002, 0.0537], ["Si", 0.9999, 0.8334, 0.0539], ["Si", 0.0009, 0.3343, 0.0542], ["C", 0.1667, 0.5, 0.0669], ["C", 0.3333, 0.8333, 0.0669], ["C", 0.1667, 1.0, 0.0669], ["C", 0.3333, 0.3333, 0.0669], ["C", 0.5, 0.6667, 0.0669], ["C", 0.5, 0.1667, 0.0669], ["C", 0.6667, 0.5, 0.0669], ["C", 0.8333, 0.8333, 0.0669], ["C", 0.6667, 1.0, 0.0669], ["C", 0.8333, 0.3333, 0.0669], ["C", 0.0, 0.6667, 0.0669], ["C", 0.0, 0.1667, 0.0669], ["Si", 0.1667, 0.5, 0.1072], ["Si", 0.3333, 0.8333, 0.1072], ["Si", 0.1667, 1.0, 0.1072], ["Si", 0.3333, 0.3333, 0.1072], ["Si", 0.5, 0.6667, 0.1072], ["Si", 0.5, 0.1667, 0.1072], ["Si", 0.6667, 0.5, 0.1072], ["Si", 0.8333, 0.8333, 0.1072], ["Si", 0.6667, 1.0, 0.1072], ["Si", 0.8333, 0.3333, 0.1072], ["Si", 0.0, 0.6667, 0.1072], ["Si", 0.0, 0.1667, 0.1072], ["C", 0.1667, 0.6667, 0.1206], ["C", 0.3333, 0.0, 0.1206], ["C", 0.1667, 0.1667, 0.1206], ["C", 0.3333, 0.5, 0.1206], ["C", 0.5, 0.8333, 0.1206], ["C", 0.5, 0.3333, 0.1206], ["C", 0.6667, 0.6667, 0.1206], ["C", 0.8333, 0.0, 0.1206], ["C", 0.6667, 0.1667, 0.1206], ["C", 0.8333, 0.5, 0.1206], ["C", 0.0, 0.8333, 0.1206], ["C", 0.0, 0.3333, 0.1206], ["Si", 0.1667, 0.6667, 0.1607], ["Si", 0.3333, 0.0, 0.1607], ["Si", 0.1667, 0.1667, 0.1607], ["Si", 0.3333, 0.5, 0.1607], ["Si", 0.5, 0.8333, 0.1607], ["Si", 0.5, 0.3333, 0.1607], ["Si", 0.6667, 0.6667, 0.1607], ["Si", 0.8333, 0.0, 0.1607], ["Si", 0.6667, 0.1667, 0.1607], ["Si", 0.8333, 0.5, 0.1607], ["Si", 0.0, 0.8333, 0.1607], ["Si", 0.0, 0.3333, 0.1607], ["C", 1.0, 0.5, 0.174], ["C", 0.1667, 0.8333, 0.174], ["C", 0.0, 0.0, 0.174], ["C", 0.1667, 0.3333, 0.174], ["C", 0.3333, 0.6667, 0.174], ["C", 0.3333, 0.1667, 0.174], ["C", 0.5, 0.5, 0.174], ["C", 0.6667, 0.8333, 0.174], ["C", 0.5, 1.0, 0.174], ["C", 0.6667, 0.3333, 0.174], ["C", 0.8333, 0.6667, 0.174], ["C", 0.8333, 0.1667, 0.174], ["Si", 1.0, 0.5, 0.2143], ["Si", 0.1667, 0.8333, 0.2143], ["Si", 0.0, 0.0, 0.2143], ["Si", 0.1667, 0.3333, 0.2143], ["Si", 0.3333, 0.6667, 0.2143], ["Si", 0.3333, 0.1667, 0.2143], ["Si", 0.5, 0.5, 0.2143], ["Si", 0.6667, 0.8333, 0.2143], ["Si", 0.5, 1.0, 0.2143], ["Si", 0.6667, 0.3333, 0.2143], ["Si", 0.8333, 0.6667, 0.2143], ["Si", 0.8333, 0.1667, 0.2143], ["C", 0.1667, 0.6667, 0.2277], ["C", 0.3333, 0.0, 0.2277], ["C", 0.1667, 0.1667, 0.2277], ["C", 0.3333, 0.5, 0.2277], ["C", 0.5, 0.8333, 0.2277], ["C", 0.5, 0.3333, 0.2277], ["C", 0.6667, 0.6667, 0.2277], ["C", 0.8333, 0.0, 0.2277], ["C", 0.6667, 0.1667, 0.2277], ["C", 0.8333, 0.5, 0.2277], ["C", 0.0, 0.8333, 0.2277], ["C", 0.0, 0.3333, 0.2277], ["H", 0.1667, 0.6667, 0.2505], ["H", 0.3333, 0.0, 0.2505], ["H", 0.1667, 0.1667, 0.2505], ["H", 0.3333, 0.5, 0.2505], ["H", 0.5, 0.8333, 0.2505], ["H", 0.5, 0.3333, 0.2505], ["H", 0.6667, 0.6667, 0.2505], ["H", 0.8333, 0.0, 0.2505], ["H", 0.6667, 0.1667, 0.2505], ["H", 0.8333, 0.5, 0.2505], ["H", 0.0, 0.8333, 0.2505], ["H", 0.0, 0.3333, 0.2505], ["O", 0.8889, 0.9331, 0.7167], ["Si", 0.9672, 0.6469, 0.7067], ["O", 0.7165, 0.0131, 0.6657], ["N", 0.8554, 0.0457, 0.9186], ["N", 0.6421, 0.5017, 0.9103], ["Ga", 0.1621, 0.4866, 0.9424], ["N", 0.7878, 0.6069, 0.8577], ["Ga", 0.6664, 0.5031, 0.9476], ["N", 0.9282, 0.3357, 0.6624], ["O", 0.1476, 0.8325, 0.9654], ["Ga", 0.0367, 0.1496, 0.7208], ["O", 0.2562, 0.8547, 0.9053], ["O", 0.0082, 0.5002, 0.9654], ["N", 0.384, 0.0893, 0.7239], ["Ga", 0.3935, 0.691, 0.693], ["Ga", 0.6422, 0.495, 0.6323], ["Ga", 0.4207, 0.4437, 0.7468], ["N", 0.1635, 0.3239, 0.9627], ["O", 0.9494, 0.6229, 0.8117], ["Ga", 0.3303, 0.319, 0.9486], ["O", 0.4442, 0.1567, 0.9093], ["N", 0.544, 0.8541, 0.7176], ["Si", 0.487, 0.7654, 0.7509], ["Si", 0.3656, 0.9186, 0.7865], ["O", 0.7793, 0.3785, 0.7645], ["N", 0.3189, 0.5065, 0.6763], ["Ga", 0.2293, 0.8711, 0.6659], ["Si", 0.9607, 0.8759, 0.7411], ["Ga", 0.7415, 0.9896, 0.7046], ["O", 0.1105, 0.0502, 0.7461], ["Si", 0.1415, 0.087, 0.6414], ["O", 0.2709, 0.5948, 0.9108], ["Si", 0.3124, 0.5778, 0.8766], ["O", 0.6464, 0.5679, 0.6662], ["Ga", 0.456, 0.1797, 0.6875], ["O", 0.9983, 0.3474, 0.9224], ["O", 0.0993, 0.7934, 0.858], ["N", 0.6576, 0.3358, 0.6209], ["O", 0.0146, 0.6929, 0.6724], ["O", 0.4885, 0.5107, 0.6168], ["O", 0.0709, 0.1782, 0.6577], ["O", 0.2305, 0.3015, 0.7183], ["O", 0.0385, 0.7922, 0.7267], ["O", 0.8647, 0.1745, 0.6173], ["O", 0.3137, 0.6542, 0.6154], ["O", 0.6006, 0.5737, 0.8175], ["Si", 0.2901, 0.1015, 0.7512], ["Si", 0.3996, 0.1602, 0.8772], ["Ga", 0.3625, 0.7909, 0.9249], ["O", 0.6048, 0.5257, 0.7624], ["Si", 0.0009, 0.264, 0.6401], ["O", 0.9925, 0.377, 0.8141], ["Si", 0.4838, 0.4395, 0.8928], ["O", 0.2872, 0.1576, 0.62], ["Ga", 0.6149, 0.3705, 0.7767], ["O", 0.9857, 0.5171, 0.8604], ["O", 0.4974, 0.4391, 0.7098], ["O", 0.7247, 0.2346, 0.9163], ["O", 0.6722, 0.8443, 0.6178], ["O", 0.3137, 0.6679, 0.9621], ["O", 0.2701, 0.9911, 0.7767], ["O", 0.5981, 0.7909, 0.7757], ["Ga", 0.3841, 0.5764, 0.64], ["Ga", 0.4077, 0.9331, 0.7144], ["O", 0.1452, 0.983, 0.6654], ["O", 0.8264, 0.6556, 0.6175], ["Ga", 0.5622, 0.1639, 0.8248], ["O", 0.0021, 0.9985, 0.9658], ["N", 0.6595, 0.3575, 0.8172], ["O", 0.4911, 0.0127, 0.9645], ["O", 0.9891, 0.5048, 0.6161], ["Ga", 0.8462, 0.3414, 0.9462], ["O", 0.453, 0.5591, 0.8773], ["Si", 0.0149, 0.3904, 0.8482], ["O", 0.1793, 0.4437, 0.8601], ["Si", 0.9492, 0.6337, 0.8459], ["O", 0.8434, 0.184, 0.9681], ["N", 0.6757, 0.3403, 0.9632], ["O", 0.3426, 0.1735, 0.9659], ["Si", 0.1348, 0.8818, 0.8902], ["N", 0.4889, 0.3389, 0.8635], ["O", 0.5528, 0.9108, 0.92], ["Ga", 0.7477, 0.3023, 0.6513], ["O", 0.0101, 0.9988, 0.6178], ["O", 0.4874, 0.7667, 0.6574], ["O", 0.1449, 0.3501, 0.6177], ["O", 0.7952, 0.5951, 0.7112], ["O", 0.8958, 0.2354, 0.8613], ["O", 0.8315, 0.6699, 0.9653], ["Ga", 0.9977, 0.8339, 0.9465], ["O", 0.3847, 0.5939, 0.742], ["Ga", 0.689, 0.6899, 0.7857], ["Si", 0.6069, 0.913, 0.6411], ["O", 0.9945, 0.519, 0.7163], ["O", 0.5266, 0.0494, 0.7949], ["O", 0.6824, 0.8523, 0.9626], ["O", 0.3658, 0.7371, 0.8647], ["Si", 0.6319, 0.475, 0.84], ["O", 0.4962, 0.4883, 0.9658], ["O", 0.87, 0.8065, 0.7694], ["O", 0.4386, 0.058, 0.854], ["Ga", 0.9836, 0.1567, 0.9464], ["N", 0.8774, 0.1729, 0.7206], ["O", 0.2864, 0.8093, 0.8117], ["O", 0.426, 0.0059, 0.6726], ["O", 0.3787, 0.8311, 0.7589], ["N", 0.6598, 0.3245, 0.6858], ["O", 0.2636, 0.7633, 0.696], ["Ga", 0.9866, 0.6522, 0.6345], ["O", 0.5371, 0.9897, 0.6203], ["O", 0.3364, 0.3437, 0.9114], ["N", 0.9783, 0.8111, 0.908], ["O", 0.1572, 0.8149, 0.6212], ["O", 0.221, 0.0511, 0.8782], ["O", 0.3548, 0.2621, 0.6704], ["Ga", 0.7841, 0.6836, 0.8941], ["Si", 0.3369, 0.3734, 0.6903], ["Ga", 0.3011, 0.8434, 0.8488], ["O", 0.3842, 0.2692, 0.7649], ["Ga", 0.5545, 0.1585, 0.9379], ["O", 0.6833, 0.7655, 0.9088], ["Si", 0.6566, 0.4808, 0.6934], ["Ga", 0.9067, 0.3379, 0.7022], ["Si", 0.6945, 0.8942, 0.9272], ["Ga", 0.8819, 0.4396, 0.7971], ["Ga", 0.8534, 0.1915, 0.8977]]}, "structure_after_r2scan": {"lattice_angstrom": [[9.228, 5.328, 0.0], [-9.228, 5.328, 0.0], [0.0, 0.0, 46.994]], "sites_fractional": [["Si", 0.9979, 0.5004, 0.5818], ["Si", 0.1689, 0.8301, 0.5847], ["Si", 0.0008, 0.9968, 0.5829], ["Si", 0.1622, 0.3351, 0.5825], ["Si", 0.3289, 0.6634, 0.5818], ["Si", 0.3254, 0.1642, 0.5854], ["Si", 0.495, 0.4992, 0.5812], ["Si", 0.6678, 0.8334, 0.5828], ["Si", 0.5083, 0.9961, 0.5858], ["Si", 0.6668, 0.3298, 0.5844], ["Si", 0.8329, 0.6643, 0.5816], ["Si", 0.8408, 0.1666, 0.5825], ["C", 0.1656, 0.6669, 0.5689], ["C", 0.3375, 0.0002, 0.5733], ["C", 0.1642, 0.1671, 0.5698], ["C", 0.3303, 0.4974, 0.5689], ["C", 0.4996, 0.8306, 0.5697], ["C", 0.4969, 0.3301, 0.5714], ["C", 0.6661, 0.6656, 0.5698], ["C", 0.835, 0.9978, 0.5695], ["C", 0.6697, 0.1645, 0.5712], ["C", 0.8298, 0.4971, 0.5688], ["C", 0.002, 0.831, 0.5701], ["C", 0.9993, 0.3349, 0.5686], ["Si", 0.1663, 0.6671, 0.5293], ["Si", 0.3344, 0.9998, 0.531], ["Si", 0.1663, 0.167, 0.5298], ["Si", 0.3323, 0.4991, 0.5291], ["Si", 0.4999, 0.8333, 0.5297], ["Si", 0.4991, 0.3321, 0.5302], ["Si", 0.6667, 0.6667, 0.5294], ["Si", 0.8337, 0.9997, 0.5295], ["Si", 0.6672, 0.1663, 0.5303], ["Si", 0.8324, 0.4991, 0.5293], ["Si", 0.0006, 0.8326, 0.5297], ["Si", 0.9998, 0.3336, 0.5291], ["C", 0.1667, 0.5, 0.5163], ["C", 0.3333, 0.8333, 0.5163], ["C", 0.1667, 1.0, 0.5163], ["C", 0.3333, 0.3333, 0.5163], ["C", 0.5, 0.6667, 0.5163], ["C", 0.5, 0.1667, 0.5163], ["C", 0.6667, 0.5, 0.5163], ["C", 0.8333, 0.8333, 0.5163], ["C", 0.6667, 1.0, 0.5163], ["C", 0.8333, 0.3333, 0.5163], ["C", 0.0, 0.6667, 0.5163], ["C", 0.0, 0.1667, 0.5163], ["Si", 0.1667, 0.5, 0.476], ["Si", 0.3333, 0.8333, 0.476], ["Si", 0.1667, 1.0, 0.476], ["Si", 0.3333, 0.3333, 0.476], ["Si", 0.5, 0.6667, 0.476], ["Si", 0.5, 0.1667, 0.476], ["Si", 0.6667, 0.5, 0.476], ["Si", 0.8333, 0.8333, 0.476], ["Si", 0.6667, 1.0, 0.476], ["Si", 0.8333, 0.3333, 0.476], ["Si", 0.0, 0.6667, 0.476], ["Si", 0.0, 0.1667, 0.476], ["C", 0.1667, 0.6667, 0.4626], ["C", 0.3333, 0.0, 0.4626], ["C", 0.1667, 0.1667, 0.4626], ["C", 0.3333, 0.5, 0.4626], ["C", 0.5, 0.8333, 0.4626], ["C", 0.5, 0.3333, 0.4626], ["C", 0.6667, 0.6667, 0.4626], ["C", 0.8333, 0.0, 0.4626], ["C", 0.6667, 0.1667, 0.4626], ["C", 0.8333, 0.5, 0.4626], ["C", 0.0, 0.8333, 0.4626], ["C", 0.0, 0.3333, 0.4626], ["Si", 0.1667, 0.6667, 0.4224], ["Si", 0.3333, 0.0, 0.4224], ["Si", 0.1667, 0.1667, 0.4224], ["Si", 0.3333, 0.5, 0.4224], ["Si", 0.5, 0.8333, 0.4224], ["Si", 0.5, 0.3333, 0.4224], ["Si", 0.6667, 0.6667, 0.4224], ["Si", 0.8333, 0.0, 0.4224], ["Si", 0.6667, 0.1667, 0.4224], ["Si", 0.8333, 0.5, 0.4224], ["Si", 0.0, 0.8333, 0.4224], ["Si", 0.0, 0.3333, 0.4224], ["C", 1.0, 0.5, 0.4091], ["C", 0.1667, 0.8333, 0.4091], ["C", 0.0, 0.0, 0.4091], ["C", 0.1667, 0.3333, 0.4091], ["C", 0.3333, 0.6667, 0.4091], ["C", 0.3333, 0.1667, 0.4091], ["C", 0.5, 0.5, 0.4091], ["C", 0.6667, 0.8333, 0.4091], ["C", 0.5, 1.0, 0.4091], ["C", 0.6667, 0.3333, 0.4091], ["C", 0.8333, 0.6667, 0.4091], ["C", 0.8333, 0.1667, 0.4091], ["Si", 1.0, 0.5, 0.3688], ["Si", 0.1667, 0.8333, 0.3688], ["Si", 0.0, 0.0, 0.3688], ["Si", 0.1667, 0.3333, 0.3688], ["Si", 0.3333, 0.6667, 0.3688], ["Si", 0.3333, 0.1667, 0.3688], ["Si", 0.5, 0.5, 0.3688], ["Si", 0.6667, 0.8333, 0.3688], ["Si", 0.5, 1.0, 0.3688], ["Si", 0.6667, 0.3333, 0.3688], ["Si", 0.8333, 0.6667, 0.3688], ["Si", 0.8333, 0.1667, 0.3688], ["C", 0.1667, 0.6667, 0.3554], ["C", 0.3333, 0.0, 0.3554], ["C", 0.1667, 0.1667, 0.3554], ["C", 0.3333, 0.5, 0.3554], ["C", 0.5, 0.8333, 0.3554], ["C", 0.5, 0.3333, 0.3554], ["C", 0.6667, 0.6667, 0.3554], ["C", 0.8333, 0.0, 0.3554], ["C", 0.6667, 0.1667, 0.3554], ["C", 0.8333, 0.5, 0.3554], ["C", 0.0, 0.8333, 0.3554], ["C", 0.0, 0.3333, 0.3554], ["H", 0.1667, 0.6667, 0.3326], ["H", 0.3333, 0.0, 0.3326], ["H", 0.1667, 0.1667, 0.3326], ["H", 0.3333, 0.5, 0.3326], ["H", 0.5, 0.8333, 0.3326], ["H", 0.5, 0.3333, 0.3326], ["H", 0.6667, 0.6667, 0.3326], ["H", 0.8333, 0.0, 0.3326], ["H", 0.6667, 0.1667, 0.3326], ["H", 0.8333, 0.5, 0.3326], ["H", 0.0, 0.8333, 0.3326], ["H", 0.0, 0.3333, 0.3326], ["Si", 0.0028, 0.5029, 0.0006], ["Si", 0.1649, 0.8345, 0.9995], ["Si", 0.0007, 0.9997, 0.0012], ["Si", 0.1651, 0.3315, 0.0003], ["Si", 0.3316, 0.6705, 0.9978], ["Si", 0.3345, 0.1656, 0.0005], ["Si", 0.4989, 0.4996, 0.0011], ["Si", 0.6688, 0.8382, 0.9973], ["Si", 0.4985, 0.003, 0.9987], ["Si", 0.667, 0.333, 0.0002], ["Si", 0.8331, 0.6677, 0.001], ["Si", 0.8336, 0.1694, 0.0024], ["C", 0.1679, 0.6693, 0.013], ["C", 0.3321, 0.9992, 0.0134], ["C", 0.1672, 0.1667, 0.0137], ["C", 0.3321, 0.5024, 0.0122], ["C", 0.5003, 0.8348, 0.0111], ["C", 0.5007, 0.334, 0.014], ["C", 0.6659, 0.6692, 0.0125], ["C", 0.8336, 0.0009, 0.0133], ["C", 0.6652, 0.1667, 0.0137], ["C", 0.8344, 0.5012, 0.0132], ["C", 0.9986, 0.8331, 0.0139], ["C", 0.002, 0.3361, 0.0143], ["Si", 0.1672, 0.6673, 0.0533], ["Si", 0.333, 0.9996, 0.0534], ["Si", 0.1667, 0.1666, 0.0537], ["Si", 0.3328, 0.5007, 0.0531], ["Si", 0.4998, 0.8333, 0.0525], ["Si", 0.5003, 0.3331, 0.0538], ["Si", 0.6664, 0.6675, 0.0532], ["Si", 0.8329, 0.9995, 0.0535], ["Si", 0.6657, 0.1664, 0.0537], ["Si", 0.8335, 0.5, 0.0536], ["Si", 0.9998, 0.8332, 0.0538], ["Si", 0.0009, 0.3341, 0.054], ["C", 0.1667, 0.5, 0.0669], ["C", 0.3333, 0.8333, 0.0669], ["C", 0.1667, 1.0, 0.0669], ["C", 0.3333, 0.3333, 0.0669], ["C", 0.5, 0.6667, 0.0669], ["C", 0.5, 0.1667, 0.0669], ["C", 0.6667, 0.5, 0.0669], ["C", 0.8333, 0.8333, 0.0669], ["C", 0.6667, 1.0, 0.0669], ["C", 0.8333, 0.3333, 0.0669], ["C", 0.0, 0.6667, 0.0669], ["C", 0.0, 0.1667, 0.0669], ["Si", 0.1667, 0.5, 0.1072], ["Si", 0.3333, 0.8333, 0.1072], ["Si", 0.1667, 1.0, 0.1072], ["Si", 0.3333, 0.3333, 0.1072], ["Si", 0.5, 0.6667, 0.1072], ["Si", 0.5, 0.1667, 0.1072], ["Si", 0.6667, 0.5, 0.1072], ["Si", 0.8333, 0.8333, 0.1072], ["Si", 0.6667, 1.0, 0.1072], ["Si", 0.8333, 0.3333, 0.1072], ["Si", 0.0, 0.6667, 0.1072], ["Si", 0.0, 0.1667, 0.1072], ["C", 0.1667, 0.6667, 0.1206], ["C", 0.3333, 0.0, 0.1206], ["C", 0.1667, 0.1667, 0.1206], ["C", 0.3333, 0.5, 0.1206], ["C", 0.5, 0.8333, 0.1206], ["C", 0.5, 0.3333, 0.1206], ["C", 0.6667, 0.6667, 0.1206], ["C", 0.8333, 0.0, 0.1206], ["C", 0.6667, 0.1667, 0.1206], ["C", 0.8333, 0.5, 0.1206], ["C", 0.0, 0.8333, 0.1206], ["C", 0.0, 0.3333, 0.1206], ["Si", 0.1667, 0.6667, 0.1607], ["Si", 0.3333, 0.0, 0.1607], ["Si", 0.1667, 0.1667, 0.1607], ["Si", 0.3333, 0.5, 0.1607], ["Si", 0.5, 0.8333, 0.1607], ["Si", 0.5, 0.3333, 0.1607], ["Si", 0.6667, 0.6667, 0.1607], ["Si", 0.8333, 0.0, 0.1607], ["Si", 0.6667, 0.1667, 0.1607], ["Si", 0.8333, 0.5, 0.1607], ["Si", 0.0, 0.8333, 0.1607], ["Si", 0.0, 0.3333, 0.1607], ["C", 1.0, 0.5, 0.174], ["C", 0.1667, 0.8333, 0.174], ["C", 0.0, 0.0, 0.174], ["C", 0.1667, 0.3333, 0.174], ["C", 0.3333, 0.6667, 0.174], ["C", 0.3333, 0.1667, 0.174], ["C", 0.5, 0.5, 0.174], ["C", 0.6667, 0.8333, 0.174], ["C", 0.5, 1.0, 0.174], ["C", 0.6667, 0.3333, 0.174], ["C", 0.8333, 0.6667, 0.174], ["C", 0.8333, 0.1667, 0.174], ["Si", 1.0, 0.5, 0.2143], ["Si", 0.1667, 0.8333, 0.2143], ["Si", 0.0, 0.0, 0.2143], ["Si", 0.1667, 0.3333, 0.2143], ["Si", 0.3333, 0.6667, 0.2143], ["Si", 0.3333, 0.1667, 0.2143], ["Si", 0.5, 0.5, 0.2143], ["Si", 0.6667, 0.8333, 0.2143], ["Si", 0.5, 1.0, 0.2143], ["Si", 0.6667, 0.3333, 0.2143], ["Si", 0.8333, 0.6667, 0.2143], ["Si", 0.8333, 0.1667, 0.2143], ["C", 0.1667, 0.6667, 0.2277], ["C", 0.3333, 0.0, 0.2277], ["C", 0.1667, 0.1667, 0.2277], ["C", 0.3333, 0.5, 0.2277], ["C", 0.5, 0.8333, 0.2277], ["C", 0.5, 0.3333, 0.2277], ["C", 0.6667, 0.6667, 0.2277], ["C", 0.8333, 0.0, 0.2277], ["C", 0.6667, 0.1667, 0.2277], ["C", 0.8333, 0.5, 0.2277], ["C", 0.0, 0.8333, 0.2277], ["C", 0.0, 0.3333, 0.2277], ["H", 0.1667, 0.6667, 0.2505], ["H", 0.3333, 0.0, 0.2505], ["H", 0.1667, 0.1667, 0.2505], ["H", 0.3333, 0.5, 0.2505], ["H", 0.5, 0.8333, 0.2505], ["H", 0.5, 0.3333, 0.2505], ["H", 0.6667, 0.6667, 0.2505], ["H", 0.8333, 0.0, 0.2505], ["H", 0.6667, 0.1667, 0.2505], ["H", 0.8333, 0.5, 0.2505], ["H", 0.0, 0.8333, 0.2505], ["H", 0.0, 0.3333, 0.2505], ["O", 0.903, 0.927, 0.7174], ["Si", 0.9786, 0.6397, 0.7068], ["O", 0.7194, 0.0041, 0.6658], ["N", 0.8559, 0.0404, 0.9186], ["N", 0.6458, 0.4934, 0.9104], ["Ga", 0.1609, 0.4822, 0.9424], ["N", 0.792, 0.5974, 0.8583], ["Ga", 0.6671, 0.5021, 0.948], ["N", 0.9338, 0.3293, 0.6622], ["O", 0.1491, 0.8306, 0.9652], ["Ga", 0.0479, 0.1433, 0.7218], ["O", 0.2605, 0.8448, 0.9034], ["O", 0.0079, 0.4978, 0.9651], ["N", 0.398, 0.0827, 0.7243], ["Ga", 0.4034, 0.6844, 0.6928], ["Ga", 0.6462, 0.4929, 0.6323], ["Ga", 0.4356, 0.4384, 0.7476], ["N", 0.1637, 0.3217, 0.9626], ["O", 0.9507, 0.6114, 0.812], ["Ga", 0.3309, 0.318, 0.9489], ["O", 0.4421, 0.1471, 0.9096], ["N", 0.5541, 0.8444, 0.7177], ["Si", 0.5009, 0.7577, 0.7514], ["Si", 0.3779, 0.9086, 0.7877], ["O", 0.7841, 0.3617, 0.7655], ["N", 0.3289, 0.4992, 0.6765], ["Ga", 0.235, 0.8656, 0.6678], ["Si", 0.9757, 0.8693, 0.7414], ["Ga", 0.7516, 0.9805, 0.7043], ["O", 0.1256, 0.0429, 0.7467], ["Si", 0.1441, 0.079, 0.6408], ["O", 0.2757, 0.5888, 0.911], ["Si", 0.3164, 0.5679, 0.8771], ["O", 0.6578, 0.5622, 0.6669], ["Ga", 0.4677, 0.1737, 0.6879], ["O", 0.9977, 0.3445, 0.922], ["O", 0.101, 0.7866, 0.8578], ["N", 0.6605, 0.3336, 0.621], ["O", 0.0264, 0.688, 0.6724], ["O", 0.4922, 0.508, 0.617], ["O", 0.0773, 0.1728, 0.6569], ["O", 0.2415, 0.2941, 0.7189], ["O", 0.053, 0.7861, 0.7264], ["O", 0.8698, 0.1707, 0.617], ["O", 0.3124, 0.6491, 0.6156], ["O", 0.6101, 0.5625, 0.8171], ["Si", 0.3048, 0.0943, 0.7518], ["Si", 0.4017, 0.1514, 0.8773], ["Ga", 0.3645, 0.7848, 0.9255], ["O", 0.6203, 0.5174, 0.7625], ["Si", 0.0062, 0.2586, 0.6398], ["O", 0.0043, 0.3718, 0.8147], ["Si", 0.4874, 0.4308, 0.8931], ["O", 0.2898, 0.1554, 0.6198], ["Ga", 0.6215, 0.3586, 0.7776], ["O", 0.995, 0.5129, 0.8607], ["O", 0.509, 0.4344, 0.7104], ["O", 0.7236, 0.2297, 0.9161], ["O", 0.6738, 0.8406, 0.6175], ["O", 0.3129, 0.6646, 0.9622], ["O", 0.2871, 0.9852, 0.7772], ["O", 0.616, 0.7846, 0.7753], ["Ga", 0.3811, 0.5676, 0.6396], ["Ga", 0.4204, 0.9259, 0.7151], ["O", 0.1511, 0.9772, 0.6649], ["O", 0.8283, 0.6545, 0.6175], ["Ga", 0.572, 0.1527, 0.8263], ["O", 0.0023, 0.9958, 0.9657], ["N", 0.6668, 0.3454, 0.8181], ["O", 0.4932, 0.0103, 0.9644], ["O", 0.9895, 0.5041, 0.6163], ["Ga", 0.8461, 0.3397, 0.9457], ["O", 0.4579, 0.5503, 0.8773], ["Si", 0.0203, 0.3828, 0.849], ["O", 0.1816, 0.4296, 0.8616], ["Si", 0.9535, 0.6256, 0.8461], ["O", 0.8446, 0.1831, 0.9678], ["N", 0.6756, 0.3381, 0.9631], ["O", 0.3421, 0.1717, 0.9659], ["Si", 0.137, 0.8745, 0.89], ["N", 0.4938, 0.3301, 0.8638], ["O", 0.5536, 0.9022, 0.9195], ["Ga", 0.7561, 0.3004, 0.6505], ["O", 0.0125, 0.9923, 0.6174], ["O", 0.4885, 0.7596, 0.6569], ["O", 0.1495, 0.3488, 0.6176], ["O", 0.8071, 0.5891, 0.7114], ["O", 0.8927, 0.2295, 0.8613], ["O", 0.8318, 0.6688, 0.9652], ["Ga", 0.999, 0.8316, 0.9467], ["O", 0.3972, 0.5858, 0.743], ["Ga", 0.7041, 0.6816, 0.7858], ["Si", 0.6083, 0.9073, 0.641], ["O", 0.0041, 0.5106, 0.716], ["O", 0.5392, 0.0352, 0.7971], ["O", 0.6819, 0.8491, 0.9629], ["O", 0.368, 0.7232, 0.8636], ["Si", 0.638, 0.4645, 0.8404], ["O", 0.4966, 0.4873, 0.9657], ["O", 0.8855, 0.7975, 0.7695], ["O", 0.4418, 0.0484, 0.8547], ["Ga", 0.9832, 0.1527, 0.9465], ["N", 0.8879, 0.1644, 0.7195], ["O", 0.291, 0.8001, 0.8127], ["O", 0.4324, 0.9986, 0.6729], ["O", 0.3943, 0.8244, 0.76], ["N", 0.6717, 0.3187, 0.6862], ["O", 0.2737, 0.7569, 0.697], ["Ga", 0.9916, 0.6551, 0.6341], ["O", 0.5413, 0.9872, 0.6202], ["O", 0.3393, 0.3365, 0.9115], ["N", 0.9819, 0.8032, 0.9083], ["O", 0.1587, 0.8143, 0.6202], ["O", 0.2229, 0.0436, 0.8778], ["O", 0.3667, 0.2562, 0.6712], ["Ga", 0.7869, 0.6763, 0.8944], ["Si", 0.3478, 0.3672, 0.691], ["Ga", 0.3034, 0.8338, 0.8499], ["O", 0.3996, 0.2626, 0.7652], ["Ga", 0.5557, 0.158, 0.9384], ["O", 0.6875, 0.7579, 0.9101], ["Si", 0.6675, 0.4743, 0.6938], ["Ga", 0.9112, 0.329, 0.7019], ["Si", 0.696, 0.8884, 0.9275], ["Ga", 0.8867, 0.4272, 0.7981], ["Ga", 0.8522, 0.1856, 0.8979]]}, "definitions": "The barrier for holes is the channel's valence edge less the insulator's, and that for electrons is the insulator's conduction edge less the channel's. By our own rule, the glass's valence edge passes over one filled level for every 20 anions, which in oxides usually puts it 0.2 to 0.7 eV under the highest, and with nitrogen can put it further. Its conduction edge passes over up to as many empty levels that are spread over fewer than ten atoms.", "run_times": ["r²SCAN and HSE06 on the channel's crystal (8 atoms): 8 s on 16 vCPUs (Intel Xeon).", "melt, quench and vibrations of the glass with PET-MAD, 6 runs (122 atoms): 2,170 to 2,430 s each on 4 vCPUs (AMD EPYC).", "r²SCAN relaxation of the glass in the DFT code, 6 runs (122 atoms): 213 to 1,553 s each on 16 vCPUs (AMD EPYC, Intel Xeon).", "levels of the glass in the DFT code, once with HSE06 and twice with dielectric-dependent PBE0, 6 runs (122 atoms): 435 to 657 s each on 16 vCPUs (AMD EPYC, Intel Xeon).", "melt and quench of the insulator on the channel with PET-MAD, 10 runs (294 atoms): 755 to 1,764 s each on 16 vCPUs (AMD EPYC, Intel Xeon).", "r²SCAN relaxation of the stack in the DFT code, 10 runs (390 atoms): 219 to 410 s each on 16 vCPUs (AMD EPYC, Intel Xeon)."]}